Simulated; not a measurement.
{"formula": "Cs2NaTbCl6", "space_group": "Fm-3m", "property": "lattice thermal conductivity", "of": {"temperature_K": 300}, "method": {"name": "the phonons' Boltzmann equation with three-phonon, four-phonon and isotope scattering, and wave-like tunnelling between branches, on forces from r²SCAN+rVV10", "program": "Our DFT code, phono3py 4.13 and FourPhonon 1.3, with our own scripts for the force constants", "known_error": "In our tests near 300 K, some in PBEsol, crystals that were too anharmonic for this method or had imaginary modes came out at 0.3 to 4 times the measured value."}, "notes": ["The crystal is taken as perfectly ordered, and any mixing of its elements on one kind of site, as in a solid solution, would usually lower the conductivity, and greatly if their masses differ widely.", "Wavevectors q are in the reciprocal axes of the conventional cell.", "Our tests of these vibrations against measurement had no crystal with a partly filled 4f shell in the core.", "The remaining notes are on the crystal's structure and ground state.", "Tb is calculated as trivalent, with its 4f electrons held in the core, so their moment and levels are left out. Its PAW file is pslibrary's, regenerated with an added f projector that was set by agreement with VASP.", "The gap in r²SCAN+rVV10 is usually too narrow, but the 4f levels that are left out, above all Pr's and Tb's, can really lie inside a wide gap, and make the real one narrower still."], "caution": "Some of these results are doubtful; see the notes after them.", "structure": {"cell": {"a": 10.658}, "sites": [["Cs", "8c", 0.25, 0.25, 0.25], ["Na", "4a", 0, 0, 0], ["Tb", "4b", 0.5, 0.5, 0.5], ["Cl", "24e", 0.2535, 0, 0]], "relaxed_in": "r²SCAN+rVV10", "starting_structure": "a calculated one from the Materials Project"}, "values": {"conductivity_W_per_m_K": null}, "ground_state": {"method": "r²SCAN+rVV10", "program": "our DFT code", "energy_above_hull_meV_per_atom": 0, "magnetic_order_without_4f_moments": "none"}, "notes_on_the_results": {"notes": ["The conductivity isn't settled, since at 300 K the calculated widths of its phonons are on average 16.7% of their frequencies, counting none as over 100%, and we trust this perturbation theory only up to 8%. Without four-phonon scattering, whose calculated rates are unsure once they are so high, the mean width would be 8.5%. The fitted force constants give no imaginary phonon.", "The solution itself came to 0.36 W/(m K), as a mean over directions. That and the figures below may be far off, and count as no values. In our tests, crystals that were too anharmonic mostly came out at 0.4 to 0.9 times their measured conductivities, but CuI at 4 times. The force constants were fitted to the forces in 52 randomly displaced supercells, with Born charges found by perturbation theory in our DFT code with r²SCAN.", "The heat capacity is 1.31 MJ/(m³ K). In displacements as large as classical thermal motion's, the cubic forces are 26% of the harmonic ones. The strongest bonds set that figure, which says little of a loosely held atom. Over all the modes, most of which carry little heat, the phonons' widths are on average 16.7% of their frequencies, and would be 8.5% without four-phonon scattering. Four-phonon collisions make 38% of the scattering of those that carry the heat.", "Half of the heat is carried by phonons below 35 cm⁻¹, and nine tenths below 180, in a spectrum that reaches 304 and whose widest gap runs from 193 to 240. Half is carried by free paths of over 1.7 nm, in modes that hold 2.4% of the heat capacity. Half is carried by phonons that are faster than 1.5 km/s, and half by those that live longer than 1.3 ps. These medians follow whichever modes still carry the heat, so more scattering can raise them.", "By frequency, in steps of 20 cm⁻¹ from zero, the shares of the heat are 20, 38, 13, 7, 1, 4, 2, 0, 5 and 6%, with 4% above 200. By branch, counted from the lowest at each wavevector, the first 6 carry 22, 25, 5, 5, 3 and 3%, and the other 24 together 37%.", "These are the 8 modes with the largest shares of the heat on this mesh of 729 wavevectors, each with its number of equivalent wavevectors, its frequency, speed and lifetime, and their joint share: branch 1 at q = (1/9, 1/9, 1/9), ×8, 13 cm⁻¹, 2.0 km/s, 10 ps, 5.7%; branch 2 at q = (1/9, 1/9, 1/9), ×8, 13 cm⁻¹, 2.0 km/s, 10 ps, 5.7%; branch 2 at q = (1/3, 1/9, 1/9), ×24, 22 cm⁻¹, 1.8 km/s, 3.9 ps, 3.6%; branch 2 at q = (2/9, 2/9, 0), ×12, 21 cm⁻¹, 1.8 km/s, 6.5 ps, 3.4%; branch 3 at q = (1/9, 1/9, 1/9), ×8, 19 cm⁻¹, 3.1 km/s, 2.1 ps, 2.8%; branch 1 at q = (1/3, 1/9, 1/9), ×24, 20 cm⁻¹, 1.6 km/s, 3.4 ps, 2.7%; branch 2 at q = (2/9, 0, 0), ×6, 12 cm⁻¹, 1.7 km/s, 7.4 ps, 2.0%; branch 1 at q = (2/9, 0, 0), ×6, 12 cm⁻¹, 1.7 km/s, 7.4 ps, 2.0%. The modes nearest Γ also stand for the longer waves that the mesh misses, so their shares, and those of the lowest frequencies, depend on the mesh. The four-phonon rates are sampled at random, so the lifetime and share of a mode that is scattered mostly that way can be far off.", "It would be 62% higher without four-phonon scattering, the same with one isotope of each element, and the same by relaxation times, which treat every collision as resisting the flow. Tunnelling between modes gives 44% of it, or 0.16 W/(m K), which is left out of the shares of the heat above. Our own correction for the longest sound waves, which phono3py's mesh samples poorly, gives 6% of the conductivity. In grains of 100 nm, whose walls scatter every phonon, it is 0.35 W/(m K), or 97% as much. Of the heat in those grains, tunnelling aside, half is carried below 35 cm⁻¹ and nine tenths below 181, and the lowest three branches carry 49%. Tunnelling isn't calculated again for the mean values without four-phonon scattering, with one isotope of each element and in grains, but is held at 0.16 W/(m K).", "By the fitted force constants, the lowest optical mode at Γ is 20 cm⁻¹, with 100% of its kinetic energy on Cl; and the lowest mode of the waves that double the cell, at X, is 25 cm⁻¹, moving the atoms mostly across the wavevector, with 100% of its kinetic energy on Cl. Under 40 cm⁻¹ the fit can be off by tens of cm⁻¹, and can hide a weak instability.", "At 300 K its phonons are strongly damped. Heat then also shifts their frequencies, which is left out, and can change the value by a third or more. The 4f levels of Tb, which scatter phonons and hold heat in a real crystal, are left out.", "A separate calculation of its harmonic spectrum, by frozen waves, found no imaginary mode at its own wavevectors."]}, "run_times": {"this_property": ["Drawing of randomly displaced supercells: 1 s on 4 vCPUs (AMD EPYC).", "Our DFT code, r²SCAN+rVV10 single point, 38 runs: from 13 s (40 atoms, 2 k-points) to 28 s (50 atoms, 2 k-points) on 4 vCPUs (AMD EPYC), summing to 13 min.", "Our DFT code, r²SCAN+rVV10 single point, 18 runs: from 8 s (40 atoms, 4 k-points) to 20 s (50 atoms, 2×2×2 k-mesh) on 16 vCPUs (AMD EPYC), summing to 3.6 min.", "Our DFT code, r²SCAN DFPT permittivity and Born charges with their ground state (10 atoms, 3×3×3 k-mesh, 4×4×4 k-mesh for the field's response in a reduced basis, 8×8×8 k-mesh for the sum of the electric susceptibility): 2.5 min on 4 vCPUs (AMD EPYC).", "phono3py and FourPhonon, phonon Boltzmann transport with three-phonon scattering and randomly sampled four-phonon processes, after a fit of force constants to given forces (10 atoms, 729 three-phonon q-points): 49 s on 16 vCPUs (AMD EPYC).", "Together these used 2.2 vCPU-hours."]}}